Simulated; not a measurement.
{"material": "amorphous SiO₂/largely crystalline HfO₂ with an oxide layer of 75% Ba and 25% Gd", "family": "dipole layers between amorphous silica and largely crystalline hafnia", "design": {"dopant": "Gd", "codopant": "Ba", "share": 75}, "added_cations_1e14_per_cm2": {"Ba": 5.44, "Gd": 1.81}, "method": "Learned potentials made this structure. NEP89 quenched the two films, and PET-MAD relaxed them, and then, with every mass set to 25 u, melted the middle of the stack at 5000 K, held it at 3200 K for 4.5 ps, cooled it to 1400 K in 9 ps and then to 100 K, and relaxed it. r²SCAN in VASP at 420 eV (PAW, Γ point, dipole correction) then relaxed it for up to 12 steps, towards 0.12 eV/Å. Atoms tagged 0 stayed where the potentials put them, and those tagged 2 moved as one body. A threshold shift is the vacuum step of a blank, which is the same stack with a layer of HfO₂, less this stack's. The learned potential is poor for open 4f shells, so it melted Y in place of Gd, and only the DFT relaxation tells the two apart. There Gd is trivalent, with its 4f electrons held in the core, so their levels are left out of the gap. Our DFT code has no PAW file of Eu, Gd or Yb with 4f in the core, so VASP calculated these cells. The undoped ones are our DFT code's.", "check_against_measurements": "This method missed its check: for six elements, differences between mean shifts were 0.32 V off, where 0.25 was allowed and predicting no change gives 0.44. That supports a large change's direction, and not its size. The other quantities are unchecked. No measured shift was compared for Ba. Measured with Gd alone, in other stacks: about −0.35 V from a cap of unknown dose, though +0.11 V without the gate's silicon overlayer (Caraveo-Frescas et al., Applied Physics Letters, 2012).", "limits": "There is no silicon channel, gate metal or fixed charge, and the layer was put at the interface by hand. The potentials have no explicit long-range electrostatics. PET-MAD's energies favour large dipoles more than r²SCAN's do, so it probably exaggerates differences between layers. The slab's free faces can set its gap. The melt's height is fixed by an assumed volume for each oxide, which the added thickness mostly repeats.", "note": "This is one small glass. Its step scatters from glass to glass by 0.6 to 1.2 V, depending on the layer, so only the mean of many is a prediction. A state's shares are of its weight inside VASP's PAW spheres, and another division would give other shares.", "zero_of_the_shifts": "The blank only adds HfO₂ to HfO₂, which should shift nothing, yet its vacuum step lies 0.26 ± 0.05 V from that of the stack with no layer, for an unknown cause. So the zero of these shifts is unsure by about that much, and those from the blank were mostly more negative than the measured ones.", "threshold_shift_of_all_cells_V": {"mean": -1.005, "standard_error": 0.079, "cells": 126, "mean_from_the_stack_with_no_layer": -0.74}, "r2SCAN": {"vacuum_step_hafnia_less_silica_eV": -1.867, "slab_gap_eV": 3.788, "highest_filled_state_shares": {"O": 0.93, "Si": 0.01, "Hf": 0.02, "Ba": 0.04, "Gd": 0.0}, "lowest_empty_state_shares": {"O": 0.14, "Si": 0.0, "Hf": 0.86, "Ba": 0.0, "Gd": 0.0}, "threshold_shift_V": 0.275, "largest_force_left_eV_per_angstrom": 0.136, "dopants": {"Ba": {"effective_coordination_number": 5.01, "oxygen_bond_angstrom": 2.714, "share_of_its_oxygens_on_Si": 0.42, "share_of_its_oxygens_on_Hf": 0.54}, "Gd": {"effective_coordination_number": 5.08, "oxygen_bond_angstrom": 2.292, "share_of_its_oxygens_on_Si": 0.33, "share_of_its_oxygens_on_Hf": 0.56}}, "Si_O_Si_bridges": 44, "oxygens_on_one_Si": 8, "O_O_bonds": 0}, "structure_from_the_learned_potentials": {"cell_angstrom": [10.5, 10.5, 29.0], "elements": "O O O Si O Si O Si O O O Si Si O Si O Si O O Si O O O Si Si O O O Si Si O Si O Si O Si O Si O Si O O Si O Si O O O O Si O O O O O O O O O O Si O Si O Si O O O O O Si O O O O O Hf O Hf Hf Hf Hf O O O O Hf O O Hf O O Hf O O Hf O O Hf O O O Hf O O O O Hf O Hf Hf O O O Hf O Hf O Hf O Hf O O Hf O O O O O O O O O O Hf Hf O Hf O Hf O O Hf O O O O O Ba Ba O O O Gd Ba O Ba Ba Gd O Ba", "tags": "00010110010111000001011011011100011010101001101101001010110000110101000111112111221121212222221222112111212122122211121211122221211211212212211211111111111111111", "positions_angstrom": [[5.747, 2.725, 7.348], [1.735, 3.892, 5.38], [0.318, 4.396, 7.526], [6.226, 3.012, 8.833], [6.294, 5.914, 7.208], [4.798, 5.174, 10.567], [1.353, 3.988, 9.977], [0.259, 4.372, 5.899], [9.318, 0.576, 5.118], [8.228, 4.73, 11.946], [5.131, 6.697, 5.112], [8.187, 8.519, 12.377], [0.544, 5.01, 9.016], [2.016, 3.155, 12.483], [8.843, 1.992, 5.778], [10.344, 5.91, 5.496], [7.461, 5.685, 8.31], [9.013, 8.357, 5.758], [1.593, 8.544, 7.482], [6.161, 7.316, 14.161], [6.5, 4.325, 5.157], [5.526, 9.152, 9.514], [0.574, 9.992, 11.983], [5.953, 2.95, 5.759], [1.5, 7.992, 8.966], [6.791, 5.756, 14.048], [3.918, 0.04, 8.345], [9.749, 5.375, 9.9], [8.629, 5.915, 10.907], [4.482, 7.992, 9.076], [9.634, 3.344, 5.288], [9.035, 6.769, 5.96], [1.346, 0.962, 8.15], [1.845, 4.401, 11.501], [5.106, 3.892, 9.632], [6.416, 5.857, 5.579], [0.312, 8.657, 9.819], [2.049, 9.017, 5.999], [6.147, 1.479, 9.448], [10.226, 0.905, 8.181], [7.453, 6.334, 9.814], [4.352, 7.884, 7.451], [3.193, 3.701, 6.108], [1.374, 6.392, 8.864], [6.915, 4.571, 12.923], [0.735, 9.336, 5.142], [2.956, 8.25, 9.704], [5.671, 4.94, 11.9], [9.304, 1.963, 7.347], [4.98, 0.234, 9.639], [8.743, 6.346, 7.532], [9.842, 10.011, 7.454], [1.064, 5.572, 12.278], [4.4, 3.028, 5.195], [0.463, 7.854, 14.803], [3.531, 5.275, 6.589], [4.891, 6.576, 9.771], [3.307, 5.142, 11.169], [7.236, 1.981, 5.443], [2.794, 10.474, 6.107], [9.833, 9.723, 5.854], [7.792, 6.409, 5.004], [10.106, 9.878, 10.694], [4.303, 0.445, 11.038], [3.943, 6.858, 6.215], [9.9, 0.714, 9.759], [7.516, 4.09, 8.627], [8.746, 9.221, 13.729], [2.828, 7.73, 5.402], [3.059, 2.506, 7.23], [2.815, 0.906, 7.46], [7.01, 7.854, 15.428], [0.748, 4.98, 18.89], [2.037, 10.305, 15.873], [2.221, 7.525, 20.22], [6.031, 0.536, 19.548], [0.472, 5.629, 23.565], [7.655, 3.058, 18.155], [9.299, 4.292, 18.287], [0.28, 1.64, 19.867], [2.224, 8.293, 22.46], [7.471, 5.629, 23.565], [4.301, 7.778, 18.164], [0.002, 7.718, 18.058], [7.473, 6.882, 21.982], [0.11, 2.63, 18.034], [9.222, 8.292, 22.463], [5.694, 2.918, 20.388], [7.47, 4.158, 22.177], [5.719, 3.042, 22.467], [0.471, 9.408, 22.178], [9.22, 4.481, 23.992], [7.473, 0.377, 23.571], [7.47, 1.631, 21.99], [7.501, 8.522, 18.411], [0.472, 0.376, 23.572], [5.726, 9.73, 23.993], [2.222, 4.479, 23.995], [2.216, 3.887, 17.88], [2.196, 2.449, 20.13], [7.474, 9.41, 22.174], [2.205, 4.97, 16.314], [7.411, 7.045, 19.868], [10.145, 1.389, 15.011], [5.717, 1.674, 23.944], [9.446, 9.857, 16.657], [2.22, 6.922, 23.933], [0.396, 6.75, 19.778], [5.722, 6.924, 23.935], [3.97, 5.629, 23.563], [0.556, 0.96, 16.701], [3.968, 4.156, 22.175], [9.22, 9.728, 23.996], [9.223, 1.672, 23.944], [3.737, 0.972, 16.548], [9.339, 8.161, 20.361], [5.452, 9.393, 18.45], [2.219, 1.669, 23.946], [9.42, 9.395, 18.624], [5.719, 4.484, 23.989], [4.15, 1.672, 19.754], [5.675, 8.165, 20.381], [3.7, 0.06, 18.659], [2.22, 3.039, 22.47], [0.471, 6.881, 21.98], [3.972, 6.882, 21.98], [2.224, 9.727, 23.99], [5.401, 10.178, 16.672], [9.224, 6.922, 23.937], [8.924, 0.528, 19.731], [3.496, 5.061, 18.874], [0.471, 1.629, 21.988], [4.113, 2.588, 17.954], [4.717, 1.715, 15.101], [9.22, 3.041, 22.469], [4.13, 6.659, 19.777], [3.969, 1.63, 21.988], [5.724, 8.293, 22.461], [8.926, 5.72, 19.64], [3.974, 0.376, 23.571], [3.976, 9.409, 22.177], [9.267, 2.982, 20.346], [7.424, 1.956, 19.83], [0.472, 4.156, 22.178], [6.638, 8.132, 12.756], [6.052, 5.818, 19.249], [8.556, 9.537, 11.148], [4.552, 7.33, 14.248], [7.224, 0.634, 15.064], [2.625, 7.589, 12.362], [9.063, 5.327, 16.649], [6.826, 3.134, 13.575], [0.674, 0.086, 18.654], [0.254, 9.906, 14.088], [0.523, 4.038, 14.441], [8.957, 7.158, 11.89], [4.385, 2.272, 12.645], [5.752, 4.544, 16.98], [9.137, 7.529, 15.948], [2.074, 2.272, 16.506], [2.589, 7.556, 16.284]]}, "structure_after_r2SCAN": {"cell_angstrom": [10.5, 10.5, 29.0], "elements": "O O O Si O Si O Si O O O Si Si O Si O Si O O Si O O O Si Si O O O Si Si O Si O Si O Si O Si O Si O O Si O Si O O O O Si O O O O O O O O O O Si O Si O Si O O O O O Si O O O O O Hf O Hf Hf Hf Hf O O O O Hf O O Hf O O Hf O O Hf O O Hf O O O Hf O O O O Hf O Hf Hf O O O Hf O Hf O Hf O Hf O O Hf O O O O O O O O O O Hf Hf O Hf O Hf O O Hf O O O O O Ba Ba O O O Gd Ba O Ba Ba Gd O Ba", "tags": "00010110010111000001011011011100011010101001101101001010110000110101000111112111221121212222221222112111212122122211121211122221211211212212211211111111111111111", "positions_angstrom": [[5.747, 2.725, 7.348], [1.735, 3.892, 5.38], [0.318, 4.396, 7.526], [6.224, 3.012, 8.832], [6.294, 5.914, 7.208], [4.764, 5.177, 10.536], [1.334, 3.979, 9.942], [0.259, 4.372, 5.899], [9.318, 0.576, 5.118], [8.27, 4.833, 11.949], [5.131, 6.697, 5.112], [8.222, 8.585, 12.393], [0.541, 5.026, 9.002], [1.884, 3.166, 12.48], [8.843, 1.992, 5.778], [10.344, 5.91, 5.496], [7.461, 5.685, 8.31], [9.013, 8.357, 5.758], [1.593, 8.544, 7.482], [6.155, 7.371, 14.13], [6.5, 4.325, 5.157], [5.515, 9.154, 9.523], [0.629, 10.046, 11.907], [5.953, 2.95, 5.759], [1.486, 8.004, 8.966], [6.74, 5.792, 14.0], [3.918, 0.04, 8.345], [9.743, 5.413, 9.868], [8.65, 5.993, 10.877], [4.457, 8.008, 9.076], [9.634, 3.344, 5.288], [9.035, 6.769, 5.96], [1.346, 0.962, 8.15], [1.797, 4.394, 11.47], [5.088, 3.896, 9.601], [6.416, 5.857, 5.579], [0.275, 8.666, 9.795], [2.049, 9.017, 5.999], [6.143, 1.481, 9.45], [10.226, 0.905, 8.181], [7.447, 6.372, 9.801], [4.352, 7.884, 7.451], [3.193, 3.701, 6.108], [1.382, 6.402, 8.866], [6.924, 4.635, 12.856], [0.735, 9.336, 5.142], [2.936, 8.279, 9.709], [5.705, 4.996, 11.823], [9.304, 1.963, 7.347], [4.977, 0.236, 9.643], [8.743, 6.346, 7.532], [9.842, 10.011, 7.454], [1.021, 5.621, 12.159], [4.4, 3.028, 5.195], [0.601, 8.11, 14.655], [3.531, 5.275, 6.589], [4.837, 6.578, 9.756], [3.308, 5.046, 11.196], [7.236, 1.981, 5.443], [2.794, 10.474, 6.107], [9.833, 9.723, 5.854], [7.792, 6.409, 5.004], [10.113, 9.911, 10.666], [4.291, 0.462, 11.039], [3.943, 6.858, 6.215], [9.889, 0.743, 9.749], [7.516, 4.09, 8.627], [8.789, 9.268, 13.759], [2.828, 7.73, 5.402], [3.059, 2.506, 7.23], [2.815, 0.906, 7.46], [6.978, 7.839, 15.442], [0.79, 5.342, 18.773], [2.091, 10.667, 15.708], [2.252, 7.92, 20.038], [6.082, 0.968, 19.363], [0.51, 6.028, 23.365], [7.695, 3.472, 17.995], [9.354, 4.659, 18.139], [0.318, 2.042, 19.678], [2.261, 8.693, 22.26], [7.509, 6.029, 23.365], [4.336, 8.26, 18.017], [0.068, 8.087, 17.897], [7.511, 7.281, 21.781], [0.138, 3.005, 17.861], [9.259, 8.692, 22.263], [5.74, 3.332, 20.209], [7.508, 4.557, 21.977], [5.757, 3.441, 22.267], [0.509, 9.808, 21.977], [9.258, 4.881, 23.792], [7.511, 0.777, 23.371], [7.507, 2.03, 21.789], [7.56, 8.933, 18.241], [0.51, 0.776, 23.371], [5.764, 10.13, 23.792], [2.26, 4.879, 23.795], [2.236, 4.272, 17.697], [2.237, 2.878, 19.939], [7.512, 9.81, 21.974], [2.007, 5.273, 16.113], [7.452, 7.454, 19.685], [10.159, 1.711, 14.902], [5.754, 2.073, 23.743], [9.545, 10.176, 16.492], [2.258, 7.321, 23.733], [0.441, 7.124, 19.607], [5.759, 7.324, 23.735], [4.008, 6.029, 23.363], [0.618, 1.309, 16.559], [4.006, 4.556, 21.975], [9.257, 10.128, 23.795], [9.261, 2.071, 23.743], [3.779, 1.335, 16.417], [9.383, 8.56, 20.178], [5.529, 9.818, 18.292], [2.257, 2.069, 23.746], [9.488, 9.776, 18.456], [5.757, 4.883, 23.789], [4.202, 2.098, 19.569], [5.724, 8.585, 20.196], [3.768, 0.481, 18.5], [2.257, 3.438, 22.27], [0.509, 7.28, 21.78], [4.01, 7.281, 21.78], [2.262, 10.127, 23.79], [5.494, 10.59, 16.523], [9.262, 7.322, 23.737], [8.96, 0.951, 19.486], [3.512, 5.62, 18.457], [0.509, 2.029, 21.788], [4.157, 3.02, 17.794], [4.726, 2.11, 14.985], [9.257, 3.441, 22.269], [4.176, 7.088, 19.563], [4.006, 2.03, 21.788], [5.762, 8.693, 22.261], [8.948, 6.141, 19.416], [4.012, 0.776, 23.37], [4.014, 9.809, 21.976], [9.308, 3.387, 20.165], [7.466, 2.366, 19.653], [0.509, 4.556, 21.978], [6.68, 8.185, 12.756], [6.066, 6.243, 19.101], [8.574, 9.625, 11.185], [4.547, 7.411, 14.206], [7.274, 1.018, 14.89], [2.51, 7.636, 12.384], [9.152, 5.628, 16.479], [6.881, 3.178, 13.451], [0.724, 0.468, 18.513], [0.32, 10.177, 14.012], [0.318, 4.3, 14.327], [8.992, 7.243, 11.853], [4.316, 2.402, 12.529], [5.82, 4.961, 16.795], [9.192, 7.828, 15.814], [2.123, 2.6, 16.428], [2.61, 7.781, 16.23]]}, "run_times": ["melt and quench of 2 cells with the learned potential PET-MAD, 64 runs (161 atoms): 1,948 to 7,378 s each on 4 vCPUs (AMD EPYC, Intel Xeon).", "r²SCAN relaxation in VASP, 126 runs (161 atoms): 1,208 to 7,001 s each on 16 vCPUs (AMD EPYC, Intel Xeon).", "HSE06 single point in VASP, 4 runs (161 atoms): 1,937 to 2,268 s each on 16 vCPUs (AMD EPYC)."]}